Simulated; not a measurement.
{"step": "CH3C(CH2)NC(CH3)NC(CH3)CH3* → CH3C(CH2)NC(CH3)NC(CH2)CH3* + H*", "face": "δ-Ni₂Si(100)", "about": "Part of a network of reactions for the thermal atomic layer deposition of Ni2Si on itself. The slab was cut from the crystal at rev-vdW-DF2's lattice (a = 5.016, b = 3.715, c = 7.040 Å), and is 6.9 Å thick, with its lowest 44% of atoms held and Ni outermost. In rev-vdW-DF2 it had the lowest surface energy, by only 1 to 3%, of 57 endings of 9 low-index faces that aren't polar, each in its smallest cell, at chemical potentials midway between those of the film's equilibria with its two neighbouring solids. In rev-vdW-DF2's tests of this slab with Cl, CO and an adatom, a finer k-mesh than the energies' moved an energy of adsorption by up to 0.007 eV (0.5%), a wider cell (where the site was the same) by 0.009 eV (0.7%), and more held layers by 0.07 eV (5.0%), where the percentages are of those energies' mean size. The film is taken to be this form of the crystal, though it may grow in another, or be amorphous.", "method": "Plane-wave PAW DFT in our DFT code. rev-vdW-DF2 made the structures and vibrations, from starts that learned potentials proposed, and r²SCAN+rVV10, optB88-vdW and RPBE are single points on those structures. optB88-vdW is close kin to rev-vdW-DF2, so their agreement shows little, and RPBE has no dispersion, so it binds large fragments too weakly. A star marks what is adsorbed. Each fragment is alone in its cell on a clean face, where a film that grows is crowded and rough. Energies are electronic, with no zero-point energy unless they say so. The slab is Ni72Si36, with its lowest 48 atoms held, in a cell of 1.57 nm² by 25 Å, with a dipole correction. Its k-mesh is 2×2 shifted for structures and 2×2 shifted for energies, which are extrapolated from a Gaussian smearing of 0.2 eV. Each energy had a search for lower electronic states. rev-vdW-DF2's also tested for a magnet, and the other methods have spin only where it found one. Wavenumbers are with the slab held still, so by the reduced mass the stretch of a bond to one of its atoms is too low, by up to about half where that atom is much the lighter. Reactants and products are each at their lowest found, and apart, from runs that aren't among those timed here. Free molecules and solids were relaxed in rev-vdW-DF2 too, in cells and meshes of their own, and each method has one cutoff for them and the slab. Atoms count as bonded within 1.22 times the sum of their covalent radii plus 0.1 Å, and hollows of different stacking aren't told apart.", "search": "The learned potential PET-MAD began 18 scans and 40 guesses with the bonds half made, and refined the lowest, which it also tried at 24 other places. Another learned potential climbed from 32 copies of the lowest tops. DFT tried 1 of the lowest paths, and a lower one may exist. Moves between sites and conformers are taken to be faster than the step. One calculator jumped between all these structures, which is the likely cause of any warning on its trajectory's energy.", "known_errors": ["Against 15 barriers of small molecules on Ru, Rh, Ir and NiAl, derived from measurements (three are those of functionals that match molecular beams, one of them RPBE), the mean absolute error was 0.41 eV (46% of the mean size) in rev-vdW-DF2, 0.50 (55%) in r²SCAN+rVV10, 0.35 (39%) in optB88-vdW and 0.16 (18%) in RPBE. On average rev-vdW-DF2 put the 7 from the gas 0.56 eV (77%) too low, the 5 splittings on the surface 0.29 eV (31%) too low and the 3 recombinations 0.28 eV (22%) too high. In rev-vdW-DF2, 29 differences between them of over 0.2 eV (0.87 on average) were 58% off, and 86% had the right sign. So rev-vdW-DF2 missed our pass mark (0.2 eV and 25%, with differences under 50% off and 85% right in sign). RPBE met it. Trends between faces are barely tested. No measured case had a halogen, a precursor or a large ligand, or was on Mo or a silicide.", "A random 162 steps were searched again on PET-MAD alone, about three times as hard and from another seed. In rev-vdW-DF2 its top was over 0.1 eV lower (about 14% of a typical barrier) in 24, and that much higher in 11. Only 10 of the lower ones were converged saddles that lead to the products, and those were at most 0.5 eV lower.", "As a test of the program alone, VASP made r²SCAN+rVV10 single points on the same structures for 1099 steps of smaller fragments without spin. Its barriers differed from our DFT code's by a mean 0.004 eV (0.6% of their mean size), and by at most 0.03."], "outcome": "The top is a saddle that was converged on DFT's forces, with a negative curvature along its mode. DFT relaxations from its two sides gave the structures before and after it. Those could stop at 0.05 eV/Å, so either may be a shelf and no true minimum.", "top_above_the_reactants_eV": {"rev-vdW-DF2": 0.38, "r²SCAN+rVV10": 0.33, "optB88-vdW": 0.51, "RPBE": 0.51, "range": "0.18 eV, 42% of their mean size (0.18 eV without RPBE)"}, "top_above_the_free_molecule_eV": {"rev-vdW-DF2": -2.51, "r²SCAN+rVV10": -3.02, "optB88-vdW": -2.32, "RPBE": -0.22, "range": "2.80 eV, 139% of their mean size (0.70 eV without RPBE)", "signs": "agree"}, "reaction_energy_eV": {"rev-vdW-DF2": -0.28, "r²SCAN+rVV10": -0.3, "optB88-vdW": -0.19, "RPBE": -0.19, "range": "0.11 eV, 46% of their mean size (0.11 eV without RPBE)", "signs": "agree"}, "rates": {"about": "By transition-state theory, at kT/h over the highest in free energy of the top and the two sides, with no tunnelling, diffusion or count of equivalent paths. Where two fragments meet, a constant is per site, and is to be multiplied by both coverages. The adsorbate's atoms vibrate harmonically on a rigid slab, with imaginary modes and those under 50 cm⁻¹ raised to that, which understates the entropy of what is loosely bound.", "°C": [200, 300, 400], "forward": {"rev-vdW-DF2_zero_point_change_to_the_top_eV": -0.12, "rev-vdW-DF2_prefactor_over_the_top_at_300_°C_per_s": "4.8e+12", "log10_rate_constant_per_s": {"rev-vdW-DF2": [9.8, 10.4, 10.8], "r²SCAN+rVV10": [10.4, 10.9, 11.2], "optB88-vdW": [8.5, 9.3, 9.9], "RPBE": [8.5, 9.2, 9.8], "range": [1.9, 1.7, 1.4], "range_without_RPBE": [1.9, 1.6, 1.3]}}, "backward": {"rev-vdW-DF2_zero_point_change_to_the_top_eV": 0.0, "rev-vdW-DF2_prefactor_over_the_top_at_300_°C_per_s": "7.4e+12", "log10_rate_constant_per_s": {"rev-vdW-DF2": [5.8, 7.1, 8.0], "r²SCAN+rVV10": [6.1, 7.3, 8.2], "optB88-vdW": [5.5, 6.8, 7.7], "RPBE": [5.4, 6.7, 7.7], "range": [0.7, 0.6, 0.5], "range_without_RPBE": [0.6, 0.5, 0.5]}}, "from_the_gas": {"about": "Of an ideal gas that is trapped at every collision, and then either leaves or takes this step, on 15 sites a nm².", "collisions_per_site_and_s_at_10_Pa": [6900.0, 6200.0, 5800.0], "log10_chance_per_collision": {"rev-vdW-DF2": [0.0, 0.0, 0.0], "r²SCAN+rVV10": [0.0, 0.0, 0.0], "optB88-vdW": [0.0, 0.0, 0.0], "RPBE": [-5.2, -5.7, -6.0], "range": [5.2, 5.7, 6.0], "range_without_RPBE": [0.0, 0.0, 0.0]}}}, "in_rev-vdW-DF2": {"apart": {"CH3C(CH2)NC(CH3)NC(CH3)CH3*": "C to 1 Ni (×3); N to 1 Ni; N to 1 Si", "CH3C(CH2)NC(CH3)NC(CH2)CH3*": "C to 1 Ni (×4); N to 1 Ni; N to 1 Si", "H*": "H to 2 Ni"}, "along_the_path": {"before": {"eV_against_the_top_on_the_structures_mesh": -0.25, "parting_C21–H24_Å": 1.16, "bonded": "C to 1 Ni (×4); N to 1 Si; N to 1 Ni; H to 1 Ni"}, "top": {"eV_against_the_top_on_the_structures_mesh": 0.0, "parting_C21–H24_Å": 1.61, "bonded": "C to 1 Ni (×4); N to 1 Si; N to 1 Ni; H to 1 Ni"}, "after": {"eV_against_the_top_on_the_structures_mesh": -0.4, "parting_C21–H24_Å": 2.55, "bonded": "C to 1 Ni (×4); N to 1 Si; N to 1 Ni; H to 1 Ni and 1 Si"}}, "at_the_top": {"bonds_to_the_slab_Å": {"C1–Ni(s)": [2.05], "C4–Ni(s)": [2.07], "N9–Si(s)": [1.85], "N15–Ni(s)": [1.9], "C16–Ni(s)": [2.12], "C21–Ni(s)": [2.05], "H24–Ni(s)": [1.5]}, "own_bonds_Å": {"C1–C4": 1.4, "C4–C5": 1.51, "C4–N9": 1.45, "N9–C10": 1.35, "C10–C11": 1.5, "C10–N15": 1.32, "N15–C16": 1.42, "C16–C17": 1.51, "C16–C21": 1.43}, "bader_charge_e": -0.83, "bader_charges_e": {"C1": -0.12, "C4": 0.23, "C5": 0.02, "N9": -1.39, "C10": 1.04, "C11": 0.02, "N15": -1.14, "C16": 0.29, "C17": 0.01, "C21": -0.09}, "work_function_eV": {"clean": 4.96, "with_it": 3.78}, "d_band_centre_of_the_bonded_atoms_when_clean_eV": -1.44, "largest_move_of_a_slab_atom_Å": 0.33, "wavenumbers_cm-1": "805i 60 93 106 125 151 162 192 196 200 229 250 255 288 292 317 343 372 396 437 463 479 481 548 569 691 743 792 826 856 861 907 953 977 980 995 1004 1014 1020 1061 1074 1209 1250 1290 1326 1345 1347 1351 1387 1410 1414 1420 1420 1429 1438 1445 1473 1498 1894 2901 2904 2950 2954 2957 2998 3002 3012 3016 3019 3039 3080 3111", "structure_Å": "C1 0.00 0.00 1.99; H2 0.60 0.73 2.53; H3 -1.07 0.21 1.92; C4 0.48 -1.31 1.84; C5 1.75 -1.77 2.51; H6 2.21 -2.61 1.97; H7 2.48 -0.94 2.55; H8 1.57 -2.08 3.55; N9 -0.41 -2.33 1.33; C10 -0.97 -3.32 2.06; C11 -0.87 -3.33 3.56; H12 -0.85 -2.30 3.94; H13 -1.73 -3.85 3.99; H14 0.05 -3.83 3.89; N15 -1.65 -4.22 1.38; C16 -2.08 -5.48 1.87; C17 -1.04 -6.38 2.49; H18 -1.38 -7.43 2.49; H19 -0.09 -6.32 1.94; H20 -0.84 -6.09 3.54; C21 -3.47 -5.73 2.13; H22 -4.16 -4.88 2.13; H23 -3.68 -6.49 2.89; H24 -4.22 -6.72 1.10; Ni(s) 0.74 -0.24 0.09; Si(s) -0.51 -2.26 -0.51; Ni(s) -1.78 -4.22 -0.51; Ni(s) -3.10 -6.29 0.19"}}, "notes": ["Whatever has over nine atoms other than H is in a wider cell than the rest. Each energy is taken against its own cell's clean slab.", "No barrier was sought between the gas and its adsorbed state."], "run_times": ["a search for a fragment's poses with the learned potential PET-MAD (132 atoms): 1,499 s on 16 vCPUs (Intel Xeon).", "a search for a step's saddles with the learned potential PET-MAD (132 atoms): 2,133 s on 16 vCPUs (Intel Xeon).", "rev-vdW-DF2 search for a saddle and its ends in our DFT code, with the learned potential PET-MAD choosing the steps (132 atoms): 519 s on 16 vCPUs (AMD EPYC).", "rev-vdW-DF2 relaxation of a slab in our DFT code (108 atoms): 70 s on 16 vCPUs (AMD EPYC).", "rev-vdW-DF2 single point on a slab in our DFT code, with a search for lower electronic states, 3 runs (108 to 132 atoms): 65 to 739 s each on 16 vCPUs (AMD EPYC).", "r²SCAN+rVV10 single point on a slab in our DFT code, with a search for lower electronic states, 2 runs (108 to 132 atoms): 259 to 272 s each on 16 vCPUs (AMD EPYC).", "optB88-vdW single point on a slab in our DFT code, with a search for lower electronic states, 2 runs (108 to 132 atoms): 53 to 76 s each on 16 vCPUs (AMD EPYC).", "RPBE single point on a slab in our DFT code, with a search for lower electronic states, 2 runs (108 to 132 atoms): 70 to 192 s each on 16 vCPUs (AMD EPYC, Intel Xeon).", "searches for saddles and their ends with a learned potential, and not DFT (132 atoms): 11 s on one shared H100.", "rev-vdW-DF2 force constants of an adsorbate by finite differences in our DFT code, 4 runs (132 atoms): 1,001 to 3,251 s each on 16 vCPUs (AMD EPYC, Intel Xeon)."]}